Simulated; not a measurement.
{"formula": "Cu2AsSe3", "space_group": "Fdd2", "property": "band gap", "method": {"name": "HSE06, without phonons or spin–orbit coupling", "program": "dft", "known_error": "In our tests HSE06 closed several narrow gaps, of up to 0.3 eV, and an optical one of 0.75 eV. A zero can also be false where the real crystal has a lower symmetry."}, "notes": ["The calculation keeps the crystal's symmetry, so it could miss a gap that needs orbitals or charges to order, or atoms to pair."], "structure": {"cell": {"a": 7.618, "b": 26.387, "c": 10.652}, "sites": [["Cu", "8a", 0, 0, 0], ["Cu", "8a", 0, 0, 0.4928], ["Cu", "16b", 0.0091, 0.1613, 0.995], ["As", "16b", 0.008, 0.3232, 0.9796], ["Se", "16b", -0.0028, 0.0724, 0.3633], ["Se", "16b", -0.0034, 0.4203, 0.386], ["Se", "16b", 0.0054, 0.2398, 0.8765]], "relaxed_in": "r²SCAN", "starting_structure": "a calculated one from the Alexandria database"}, "values": {"band_gap_eV": 0.0}, "ground_state": {"method": "r²SCAN", "program": "dft", "energy_above_hull_meV_per_atom": 60, "band_gap_eV": 0.0, "magnetic_order": "none"}, "run_times": {"this_property": ["HSE06 single point with band energies (24 atoms, 32 k-points, bands at 4 k-points): 93 s on 32 vCPUs (AMD EPYC).", "HSE06 single point (24 atoms, 32 k-points): 61 s on 32 vCPUs (AMD EPYC).", "Together these used 82 vCPU-minutes."]}}